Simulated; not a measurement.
{"formula": "Cs2TeI6", "space_group": "Fm-3m", "property": "point defect", "of": {"defect": "I vacancy"}, "method": {"name": "HSE06 supercell at one k-point, with the atoms held where r²SCAN+rVV10 left them after a search in PBEsol, and corrected for its size", "program": "VASP 6.6.1, with our DFT code for the band gap and the permittivities, and pydefect 0.10.1 for the correction", "known_error": "Seven anion vacancies' levels were 0.5 eV from measured ones on average."}, "notes": ["Charges from +1 to −1 were calculated, in a supercell of 54 atoms whose images lie 14.3 Å apart. There, at one mean-value k-point, away from Γ, VASP relaxed five defect structures with PBEsol, and then, with r²SCAN+rVV10, the best at each charge that the defect held. A relaxation stops, often at its first step in the second functional, once it is predicted to gain under 4 meV more in the first or 8 meV in the second, and that gain is counted. One that runs out of steps may have up to 50 meV left. The size correction (after Kumagai and Oba) uses a static permittivity of 9.0.", "The remaining notes are on the crystal's structure and ground state.", "The gap of a halide in r²SCAN+rVV10 is typically 25 to 35% too narrow, by our tests.", "With spin–orbit coupling a gap in r²SCAN+rVV10 is usually too narrow, so it needn't be nearer the real one than the gap without."], "structure": {"cell": {"a": 11.683}, "sites": [["Cs", "8c", 0.25, 0.25, 0.25], ["Te", "4a", 0, 0, 0], ["I", "24e", 0.252, 0, 0]], "relaxed_in": "r²SCAN+rVV10", "starting_structure": "a calculated one from the Materials Project"}, "values": {"host_band_gap_eV": 1.77, "stable_charges": [1, 0, -1], "transition_levels": [{"charges": "+1/0", "above_valence_band_eV": 0.96, "below_conduction_band_eV": 0.81}, {"charges": "0/-1", "above_valence_band_eV": 1.54, "below_conduction_band_eV": 0.23}]}, "ground_state": {"method": "r²SCAN+rVV10", "program": "our DFT code", "energy_above_hull_meV_per_atom": 0, "magnetic_order": "none"}, "notes_on_the_results": {"notes": ["VASP then ran HSE06 on three of the defect's structures and on the perfect cell, with the atoms held. Those are the states that were stable in r²SCAN or might become so, and the hybrid hasn't tested any other charge. The valence-band top is the perfect cell's highest level, moved by r²SCAN's step from its k-point to the true top, and the gap of 1.8 eV is HSE06's by our DFT code. These values leave out spin–orbit coupling, which narrows the ground state's gap by 0.23 eV.", "As the Fermi level rises through the gap, the defect's charge goes from +1 to 0, then −1. (+1/0) lies 0.96 eV above the valence-band top and 0.81 eV below the conduction-band bottom. (0/−1) lies 1.54 eV above the valence-band top and 0.23 eV below the conduction-band bottom.", "Counting from the valence-band top, the study from r²SCAN+rVV10's energies, in the same gap, has (+1/0) at 0.86 eV; (0/−1) at 1.55 eV.", "At a charge of +1, its nearest Te (at first 2.94 Å away) moves about 0.15 Å outwards. At a charge of 0, with one unpaired electron and 92% of the atoms' spin on one Te and one I, its nearest Te (at first 2.94 Å away) moves about 0.25 Å inwards. At a charge of −1, its nearest Te (at first 2.94 Å away) moves about 0.45 Å inwards."]}, "run_times": {"this_property": ["Our DFT code, r²SCAN single point, 2 runs (9 atoms): 7 s (3×3×3 k-mesh) and 9 s (5×5×5 k-mesh) on 4 vCPUs (Intel Xeon).", "Our DFT code, r²SCAN single point with band energies, 3 runs (9 atoms, 3×3×3 k-mesh): from 9 s (bands at 15 k-points) to 11 s (bands at 22 k-points) on 4 vCPUs (Intel Xeon), summing to 30 s.", "Our DFT code, HSE06 single point (9 atoms, 4×4×4 k-mesh): 51 s on 16 vCPUs (Intel Xeon).", "Our DFT code, r²SCAN single point with band energies (9 atoms, 4×4×4 k-mesh, bands at 4 k-points): 11 s on 4 vCPUs (Intel Xeon).", "Our DFT code, r²SCAN DFPT Γ-point phonons, permittivity and Born charges with their ground state (9 atoms, 4×4×4 k-mesh, further k-points of its own for the field's response): 54 s on 16 vCPUs (Intel Xeon).", "pydefect, finite-size charge corrections, 6 runs: 1 to 3 s each on 4 vCPUs (AMD EPYC), summing to 12 s.", "Its runs, timed or not, include those on the perfect crystal, and the semilocal search for the defect's structures."]}}